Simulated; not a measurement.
{"formula": "CdZn7Se8", "space_group": "F-43m", "property": "second-order optical susceptibility", "method": {"name": "r²SCAN perturbation theory to third order, for the electrons at low frequency with the ions held", "program": "The DFT code, with our own scripts for the figures over directions", "known_error": "In our tests on 17 crystals with gaps over 1.5 eV in r²SCAN, a main entry was typically 15% from the one measured with infrared light and at worst 3 times it, in NaNO₂, and small entries were far rougher."}, "notes": ["The response has local fields but no excitons, and keeps r²SCAN's own gap, which is about 1.7 eV on its k-mesh, though a mesh can miss the band edges.", "d is half of χ⁽²⁾, in Voigt's notation with x, y and z along a, b and c. Symmetry, and Kleinman's at low frequency, gives the entries that aren't listed, and all change sign in the inverted crystal.", "A powder's d is Kurtz and Perry's root mean square over orientations, which ignores phase matching. The largest d is a size, without its sign.", "A direction in square brackets is a lattice vector's.", "The remaining notes are on the crystal's structure and ground state.", "The gap in r²SCAN is typically 20 to 30% too narrow, by our tests."], "structure": {"cell": {"a": 11.452}, "sites": [["Cd", "4a", 0, 0, 0], ["Zn", "4b", 0.5, 0.5, 0.5], ["Zn", "24g", 0.0007, 0.25, 0.25], ["Se", "16e", 0.3749, 0.3749, 0.3749], ["Se", "16e", 0.8692, 0.8692, 0.8692]], "relaxed_in": "r²SCAN", "starting_structure": "an ordered model of a disordered alloy, made by putting other elements into a structure from the Materials Project or the Crystallography Open Database and relaxing it with the learned potential PET-OMat"}, "values": {"powder_d_pm_per_V": 20.6, "largest_d_with_pump_and_harmonic_polarised_alike_pm_per_V": 28.2, "light_polarised_for_that_d": "along [111]", "d_pm_per_V": {"d14": -24.4}, "refractive_index": 2.539, "miller_ratio_pm_per_V": 0.128}, "ground_state": {"method": "r²SCAN", "program": "dft", "energy_above_hull_meV_per_atom": 12, "magnetic_order": "none"}, "notes_on_the_results": {"notes": ["Miller's ratio is the powder's d over the cube of the mean linear susceptibility. The run bounds its own numerical error at 0.01 pm/V in an entry of d."]}, "run_times": {"this_property": ["r²SCAN DFPT Raman tensors and χ⁽²⁾ with their ground state (16 atoms, 3×3×3 k-mesh, 5×5×5 k-mesh for the density and further k-points of its own for the field's response): 9.8 min on 16 vCPUs (AMD EPYC)."]}}